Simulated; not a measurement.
{"formula": "MgZr2O5", "space_group": "Cmcm", "property": "large polarons", "method": {"name": "r²SCAN, by Fröhlich's model and Feynman's solution of it, from the band masses, the Born charges and the vibrations at Γ", "program": "dft", "known_error": "In our tests on six simple semiconductors and halides, the electrons' coupling lay within 20% of the value that follows from measurements in five (listed by Devreese, arXiv:cond-mat/0004497) and was half of it in CuCl (whose measured phonon we took from memory), and holes, edges of d or f bands and compounds of Pb, Bi or Po weren't tested."}, "notes": ["Masses are in electron masses, at the polar phonons' energy from each band edge, and α is the Fröhlich coupling. The model leaves out short-range forces, which can trap a carrier whatever its α.", "Here k is in the reciprocal vectors of the cell that is given.", "The remaining notes are on the crystal's structure and ground state.", "The gap in r²SCAN is typically 20 to 30% too narrow, by our tests."], "caution": "Some of these results are doubtful; see the notes after them.", "values": {"electron_frohlich_coupling": 3.56, "electron_polaron_binding_meV": 306, "electron_polaron_mass_m_e": 4.9, "hole_frohlich_coupling": 3.95, "hole_polaron_binding_meV": 350, "hole_polaron_mass_m_e": null, "mean_longitudinal_polar_phonon_meV": 82}, "structure": {"cell": {"a": 3.975, "b": 10.375, "c": 10.458}, "sites": [["Mg", "4c", 0, 0.185, 0.25], ["Zr", "8f", 0, 0.1369, 0.5691], ["O", "4c", 0, 0.769, 0.25], ["O", "8f", 0, 0.0486, 0.1138], ["O", "8f", 0, 0.3048, 0.069]], "relaxed_in": "r²SCAN", "starting_structure": "a calculated one from the Open Quantum Materials Database"}, "ground_state": {"method": "r²SCAN", "program": "dft", "energy_above_hull_meV_per_atom": 54, "magnetic_order": "none"}, "notes_on_the_results": {"notes": ["ε∞ is 3.72 and ε₀ is 13.2, and 1/ε∞ − 1/ε₀, as a mean over directions, is 0.193. The longitudinal polar modes that screen most lie between 56 and 99 meV.", "Electrons, at the zone-boundary point k = (0, 1, 0): the conductivity mass is 1.7, and α uses ⟨√m⟩² = 2.0. Summed over the polar modes, α is 3.56, and with a mean phonon of 82 meV the length √(ħ/2mω) is 4.8 Å. The polaron is bound by 306 meV, and its mass is 4.9. With the band's anisotropy, the coupling is taken to add to the polaron's mass as α = 4.42 would in a round band. By direction and band, the masses run from about 0.75 to 4.1 or more, so one mass stands for them only roughly. So heavy a carrier, with so short a length, may really be a small polaron, which this model doesn't describe.", "Holes, at Γ: the conductivity mass is 1.3, and α uses ⟨√m⟩² = 2.6. Summed over the polar modes, α is 3.95, and with a mean phonon of 84 meV the length √(ħ/2mω) is 4.2 Å. The polaron is bound by 350 meV, and its mass is 22. With the band's anisotropy, the coupling is taken to add to the polaron's mass as α = 7.15 would in a round band. By direction and band, the masses run from about 0.44 to 22 or more, so one mass stands for them only roughly. The polaron's mass counts as no value, since at so strong a coupling it rises steeply with any error in α, and the carrier may trap itself. Another valley at a point near k = (0.5, 0.5, 0.25), 0.12 eV further from the gap, is left out."]}, "run_times": {"this_property": ["r²SCAN DFPT Γ-point phonons, permittivity and Born charges with their ground state (16 atoms, 48 k-points, further k-points of its own for the field's response): 83 s on 16 vCPUs (Intel Xeon).", "r²SCAN single point with band energies, 5 runs (16 atoms, 48 k-points): from 7 s (bands at 9 k-points) to 16 s (bands at 56 k-points) on 4 vCPUs (AMD EPYC), summing to 51 s.", "Together these used 26 vCPU-minutes."]}}